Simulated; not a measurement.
{"formula": "Ca2BiF", "space_group": "P2_1/c", "property": "lattice thermal conductivity", "of": {"temperature_K": 600}, "method": {"name": "the phonons' Boltzmann equation with three-phonon, four-phonon and isotope scattering, and wave-like tunnelling between branches, on forces from r²SCAN+rVV10", "program": "The DFT code, phono3py 4.13 and FourPhonon 1.3, with our own scripts for the force constants", "known_error": "In our tests near 300 K, some in PBEsol, crystals that were too anharmonic for this method or had imaginary modes came out at 0.3 to 4 times the measured value."}, "notes": ["The crystal is taken as perfectly ordered, and any mixing of its elements on one kind of site, as in a solid solution, would usually lower the conductivity, and greatly if their masses differ widely.", "An element's sites are numbered in the order in which the structure lists them.", "Wavevectors q are in the reciprocal axes of the conventional cell.", "The vibrations are calculated without spin–orbit coupling, which can shift them with such heavy atoms.", "The remaining notes are on the crystal's structure and ground state.", "Without spin–orbit coupling, the gap in r²SCAN+rVV10 of a compound of Pb, Bi or Po can be far wider than the real one, as it is in PbTe and Bi₂Te₃.", "With spin–orbit coupling a gap in r²SCAN+rVV10 is usually too narrow, so it needn't be nearer the real one than the gap without."], "caution": "Some of these results are doubtful; see the notes after them.", "structure": {"cell": {"a": 9.001, "b": 6.67, "c": 7.064, "beta": 101.91}, "sites": [["Ca", "4e", 0.0428, 0.2398, 0.3807], ["Ca", "4e", 0.3574, 0.5064, 0.2185], ["Bi", "4e", 0.2821, 0.5113, 0.688], ["F", "4e", 0.0993, 0.0449, 0.6561]], "relaxed_in": "r²SCAN+rVV10", "starting_structure": "a calculated one from the Alexandria database"}, "values": {"conductivity_W_per_m_K": null}, "ground_state": {"method": "r²SCAN+rVV10", "program": "dft", "energy_above_hull_meV_per_atom": 18, "magnetic_order": "none"}, "notes_on_the_results": {"notes": ["The conductivity isn't settled, since at 600 K the calculated widths of its phonons are on average 9.3% of their frequencies, and we trust this perturbation theory only up to 8%. Without four-phonon scattering, whose calculated rates are unsure once they are so high, the mean width would be 4.6%. The fitted force constants give no imaginary phonon.", "The solution itself came to 0.85 W/(m K), as a mean over directions. That and the figures below may be far off, and count as no values. In our tests, crystals that were too anharmonic mostly came out at 0.4 to 0.9 times their measured conductivities, but CuI at 4 times. The force constants were fitted to the forces in 86 randomly displaced supercells, with Born charges found by perturbation theory with r²SCAN.", "By direction, the solution came to 0.86 W/(m K) along a, 0.93 along b and 0.77 along c.", "The heat capacity is 1.57 MJ/(m³ K). In displacements as large as classical thermal motion's, the cubic forces are 28% of the harmonic ones. The strongest bonds set that figure, which says little of a loosely held atom. Over all the modes, most of which carry little heat, the phonons' widths are on average 9.3% of their frequencies, and would be 4.6% without four-phonon scattering. Four-phonon collisions make 18% of the scattering of those that carry the heat.", "Half of the heat is carried by phonons below 30 cm⁻¹, and nine tenths below 178, in a spectrum that reaches 377. Half is carried by free paths of over 18 nm, in modes that hold 0.38% of the heat capacity. Half is carried by phonons that are faster than 2.0 km/s, and half by those that live longer than 6.8 ps. These medians follow whichever modes still carry the heat, so more scattering can raise them.", "By frequency, in steps of 25 cm⁻¹ from zero, the shares of the heat are 36, 35, 6, 2, 2, 4, 4, 3, 2 and 1%, with 4% above 250. By branch, counted from the lowest at each wavevector, the first 6 carry 25, 25, 21, 1, 1 and 1%, and the other 42 together 26%.", "These are the 8 modes with the largest shares of the heat on this mesh of 441 wavevectors, each with its number of equivalent wavevectors, its frequency, speed and lifetime, and their joint share: branch 1 at q = (0, 1/9, 0), ×2, 12 cm⁻¹, 2.1 km/s, 81 ps, 4.5%; branch 3 at q = (1/7, 1/9, 0), ×4, 32 cm⁻¹, 3.9 km/s, 13 ps, 4.2%; branch 3 at q = (1/7, 0, 0), ×2, 25 cm⁻¹, 4.5 km/s, 18 ps, 4.1%; branch 2 at q = (0, 1/9, 0), ×2, 13 cm⁻¹, 2.3 km/s, 56 ps, 3.6%; branch 2 at q = (0, 0, 1/7), ×2, 15 cm⁻¹, 2.1 km/s, 49 ps, 3.4%; branch 2 at q = (1/7, 0, 0), ×2, 12 cm⁻¹, 2.2 km/s, 60 ps, 3.4%; branch 3 at q = (0, 1/9, 0), ×2, 23 cm⁻¹, 3.9 km/s, 16 ps, 2.9%; branch 1 at q = (1/7, 1/9, 0), ×4, 16 cm⁻¹, 1.9 km/s, 30 ps, 2.4%. The modes nearest Γ also stand for the longer waves that the mesh misses, so their shares, and those of the lowest frequencies, depend on the mesh. The four-phonon rates are sampled at random, so the lifetime and share of a mode that is scattered mostly that way can be far off.", "It would be 23% higher without four-phonon scattering, the same with one isotope of each element, and the same by relaxation times, which treat every collision as resisting the flow. Tunnelling between modes gives 26% of it, or 0.22 W/(m K), which is left out of the shares of the heat above. Our own correction for the longest sound waves, which phono3py's mesh samples poorly, gives 13% of the conductivity. In grains of 100 nm, whose walls scatter every phonon, it is 0.69 W/(m K), or 81% as much. That includes 0.22 W/(m K) of tunnelling, which was calculated again with the walls' scattering added to the modes' widths. Of the heat in those grains, tunnelling aside, half is carried below 35 cm⁻¹ and nine tenths below 197, and the lowest three branches carry 61%. With tunnelling, the conductivity within such a grain is 0.67 W/(m K) along a, 0.73 along b and 0.68 along c. Tunnelling isn't calculated again for the mean values without four-phonon scattering and with one isotope of each element, but is held at 0.22 W/(m K).", "By the fitted force constants, the lowest optical mode at Γ is 38 cm⁻¹, moving the atoms mostly along c, with 91% of its kinetic energy on Bi; and the lowest mode of the waves that double the cell, at q = (1/2, 0, 0), is 28 cm⁻¹, moving the atoms mostly along c, with 79% of its kinetic energy on Bi and 16% on Ca (13% on Ca1). Under 40 cm⁻¹ the fit can be off by tens of cm⁻¹, and can hide a weak instability. A mode can be low because its atoms are heavy, so these shares needn't show which atom is held most loosely.", "At 600 K its phonons are strongly damped. Heat then also shifts their frequencies, which is left out, and can change the value by a third or more.", "A separate calculation of its harmonic spectrum, by frozen waves, found no imaginary mode at its own wavevectors."]}, "run_times": {"this_property": ["Drawing of randomly displaced supercells: 2 s on 4 vCPUs (Intel Xeon).", "r²SCAN+rVV10 single point, 90 runs: from 10 s (48 atoms, 2×2×2 k-mesh) to 71 s (80 atoms, 12 k-points) on 16 vCPUs (AMD EPYC), summing to 37 min.", "r²SCAN DFPT permittivity and Born charges with their ground state (16 atoms, 60 k-points, further k-points of its own for the field's response): 2.4 min on 16 vCPUs (AMD EPYC).", "phono3py and FourPhonon, phonon Boltzmann transport with three-phonon scattering and randomly sampled four-phonon processes, after a fit of force constants to given forces (16 atoms, 441 three-phonon q-points): 4.5 min on 16 vCPUs (AMD EPYC).", "Together these used 12 vCPU-hours."]}}